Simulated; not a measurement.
{"formula": "C12H17BrO2", "space_group": "P-1", "property": "refractive index and optical absorption", "method": {"name": "r²SCAN+rVV10 by independent particles, moved to HSE06's gap, without excitons, local fields, phonons or spin–orbit coupling", "program": "dft", "known_error": "In our tests on three crystals of molecules or rare-gas atoms the refractive index was 6 to 9% too high, partly because their relaxed cells are denser than the measured ones."}, "notes": ["Local fields, which are strong in a molecule or a molecular ion, would lower the index most along its bonds, and can halve the birefringence, though they hardly changed a carbonate's.", "The onsets rest on HSE06's gap, which is too narrow in such crystals, and leave out excitons, which lower a real edge and so take back much of that error, or reverse it. In our two tests, that gap lay 0.3 and 0.4 eV above the measured edge of absorption.", "Coordinates of k are in the reciprocal axes of the conventional cell.", "The remaining notes are on the crystal's structure and ground state.", "In a crystal of molecules, the gap in r²SCAN+rVV10 was typically 35 to 45% narrower than by G₀W₀ in our tests."], "values": {"refractive_index_at_long_wavelengths": 1.66, "electronic_permittivity": 2.76, "refractive_index_at_589_nm": 1.68, "refractive_index_at_589_nm_by_polarisation": {"at 45° from c": 1.64, "at 50° from b": 1.65, "at 46° from c": 1.74}, "birefringence_at_long_wavelengths": 0.093, "birefringence_at_589_nm": 0.101, "abbe_number": 50, "onset_of_direct_absorption_at_1_per_μm_eV": 4.48, "onset_above_band_gap_eV": 0.05, "onset_of_direct_absorption_at_10_per_μm_eV": 6.15, "direct_absorption_at_589_nm_per_μm": 0, "efficiency_of_an_ideal_solar_cell_0.5_μm_thick_by_direct_absorption_percent": 0.0}, "structure": {"cell": {"a": 5.465, "b": 7.194, "c": 14.385, "alpha": 89.11, "beta": 87.83, "gamma": 78.79}, "sites": [["C", "2i", 0.0168, 0.3066, 0.2592], ["C", "2i", 0.0546, 0.6731, 0.8436], ["C", "2i", 0.0915, 0.1469, 0.1076], ["C", "2i", 0.2212, 0.6286, 0.4552], ["C", "2i", 0.2214, 0.9579, 0.3989], ["C", "2i", 0.2248, 0.0242, 0.1857], ["C", "2i", 0.2732, 0.1722, 0.2556], ["C", "2i", 0.358, 0.096, 0.3496], ["C", "2i", 0.3685, 0.7518, 0.3975], ["C", "2i", 0.4211, 0.6669, 0.299], ["C", "2i", 0.4192, 0.2291, 0.7617], ["C", "2i", 0.4613, 0.8884, 0.1573], ["H", "2i", -0.0288, 0.0708, 0.0708], ["H", "2i", 0.0024, 0.5461, 0.8745], ["H", "2i", 0.0218, 0.4416, 0.2915], ["H", "2i", 0.0354, 0.6387, 0.4274], ["H", "2i", 0.0369, 0.963, 0.3708], ["H", "2i", 0.1163, 0.7605, 0.7003], ["H", "2i", 0.0937, 0.9441, 0.2186], ["H", "2i", 0.1994, 0.9997, 0.4719], ["H", "2i", 0.2001, 0.675, 0.5274], ["H", "2i", 0.256, 0.6576, 0.8505], ["H", "2i", 0.2284, 0.1833, 0.0565], ["H", "2i", 0.2452, 0.6623, 0.2666], ["H", "2i", 0.315, 0.4801, 0.4534], ["H", "2i", 0.4149, 0.2475, 0.2261], ["H", "2i", 0.4014, 0.0421, 0.8788], ["H", "2i", 0.4519, 0.2488, 0.5711], ["H", "2i", 0.5242, 0.5214, 0.3074], ["O", "2i", 0.2022, 0.23, 0.7454], ["O", "2i", 0.4659, 0.8548, 0.6147], ["Br", "2i", 0.3899, 0.7017, 0.0667]], "relaxed_in": "r²SCAN+rVV10", "starting_structure": "a measured one from the Crystallography Open Database"}, "ground_state": {"method": "r²SCAN+rVV10", "program": "dft", "energy_above_hull_meV_per_atom": 139, "magnetic_order": "none"}, "notes_on_the_results": {"notes": ["Every transition is moved up by 1.32 eV, which makes the least direct gap 4.44 eV, as in HSE06. That is also its band gap, to within 0.02 eV.", "The transition across r²SCAN+rVV10's least direct gap, at a point near k = (0.43, 0.02, 0.33), is weak: its Kane energy 2|p|²/m is 0.02 eV, as a mean over polarisations. The first transition at that point whose mean Kane energy is 1 eV or more lies 3.03 eV higher.", "Some polarisation reaches 1 per μm at 4.45 eV, and each has done so by 4.91 eV. But they don't all reach it at once until 5.79 eV.", "Up to 11 eV, the mean ε₂, smoothed by 0.1 eV, has peaks of 0.17 at 5.0 eV, 0.48 at 6.2 eV and 2.4 at 8.0 eV.", "The remaining notes are on the crystal's structure and ground state.", "Its volume ends 8% smaller than in the measured structure from which it began. The calculation leaves out thermal and zero-point expansion."]}, "run_times": {"this_property": ["HSE06 single point with band energies (64 atoms, 12 k-points, bands at 7 k-points): 37 s on 16 vCPUs (AMD EPYC).", "r²SCAN+rVV10 single point with independent-particle optics (64 atoms, 30 k-points, 227 bands, k·p interpolation between the k-points): 38 s on 16 vCPUs (AMD EPYC).", "r²SCAN+rVV10 single point with independent-particle optics (64 atoms, 30 k-points, 1 k-point for the optics, 87 empty bands): 27 s on 16 vCPUs (AMD EPYC).", "Together these used 27 vCPU-minutes."]}}